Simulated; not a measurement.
{"formula": "Tl2SiTe3", "space_group": "P-1", "property": "orbital make-up of the electronic states", "method": {"name": "r²SCAN+rVV10, with Löwdin's projections of the states", "program": "our DFT code", "known_error": "In our tests on 61 crystals, our DFT code and VASP agreed within 0.05 eV on a centre and 1 point on a share nine times in ten, but another choice of orbitals often changes a share by 10 to 60% of itself, and typically moves a centre by 0.1 eV, or by 0.3 for an early metal's d and 0.7 for a metal's p."}, "notes": ["Our DFT code projects the states on free atoms' orbitals, made orthogonal by Löwdin's method, and our own script averages over energy, so counts and shares are approximate.", "A shell's centre is the mean energy of the middle 80% of its filled states, over all its element's atoms, and its marks are the means around their 10% and 90% points. Its count includes its share of the bonds, so a formally empty shell has one too.", "Energies are from the valence-band top, and states are counted down to −17 eV. A shell may have gaps between its marks, so its centre is a mean and needn't be a level. Weight in a distant band can pull a mark far out, and the centre too.", "The shares of the highest filled and the lowest empty state are means over any states that are degenerate with them. Those within 0.3 eV can differ, since a flatter band nearby can outweigh that state.", "The rest of the states lies in shells that aren't named, such as most elements' outer s, or in no orbital, as between the atoms.", "These states are calculated without spin–orbit coupling, which would split Te 5p and Tl 6p.", "The remaining notes are on the crystal's structure and ground state.", "Without spin–orbit coupling, a narrow gap in r²SCAN+rVV10 of a compound of Sb, Te, Hg or Tl can be too wide as well as too narrow."], "caution": "The crystal's structure or ground state is in some doubt; see the notes after the results.", "structure": {"cell": {"a": 7.268, "b": 7.342, "c": 9.07, "alpha": 91.07, "beta": 110.03, "gamma": 114.49}, "sites": [["Tl", "2i", 0.1121, 0.4563, 0.3363], ["Tl", "2i", 0.2339, 0.1728, 0.8944], ["Si", "2i", 0.428, 0.0535, 0.312], ["Te", "2i", 0.2259, 0.9619, 0.503], ["Te", "2i", 0.2261, 0.7771, 0.0744], ["Te", "2i", 0.489, 0.5953, 0.7373]], "relaxed_in": "r²SCAN+rVV10", "starting_structure": "a calculated one from the Alexandria database"}, "values": {"filled_shells": {"Tl 6s": {"electrons_per_atom": 1.9, "centre_eV": -4.82, "lower_mark_eV": -6.1, "upper_mark_eV": -1.3}, "Tl 6p": {"electrons_per_atom": 1.1, "centre_eV": null, "lower_mark_eV": null, "upper_mark_eV": -0.7}, "Si 3p": {"electrons_per_atom": 2.5, "centre_eV": null, "lower_mark_eV": null, "upper_mark_eV": -2.0}, "Te 5s": {"electrons_per_atom": 1.8, "centre_eV": -10.56, "lower_mark_eV": -12.3, "upper_mark_eV": -5.5}, "Te 5p": {"electrons_per_atom": 4.3, "centre_eV": -2.11, "lower_mark_eV": -5.6, "upper_mark_eV": -0.5}}, "shares_within_0.3_eV_of_the_valence_band_top_percent": {"Te 5p": 76, "Tl 6s": 14, "Tl 6p": 6, "Si 3p": 1, "Te 5s": 1, "the rest": 2}, "shares_within_0.3_eV_of_the_conduction_band_bottom_percent": {"Te 5p": 35, "Tl 6p": 29, "Si 3p": 7, "Tl 6s": 4, "Te 5s": 1, "the rest": 24}, "shares_of_the_highest_filled_state_percent": {"Te 5p": 75, "Tl 6s": 17, "Tl 6p": 3, "Si 3p": 2, "Te 5s": 1, "the rest": 2}, "shares_of_the_lowest_empty_state_percent": {"Te 5p": 36, "Tl 6p": 28, "Si 3p": 6, "Tl 6s": 3, "Te 5s": 1, "the rest": 26}}, "ground_state": {"method": "r²SCAN+rVV10", "program": "our DFT code", "energy_above_hull_meV_per_atom": 22, "magnetic_order": "none"}, "notes_on_the_results": {"notes": ["Part of Tl 6p lies far down, among the s bands, which pull its lower mark down to −11.2 eV, and can pull its centre too, which comes out at −3.25 eV, so neither is given as a value.", "Part of Si 3p lies far down, among the s bands, which pull its lower mark down to −11.1 eV, and can pull its centre too, which comes out at −4.89 eV, so neither is given as a value.", "The remaining notes are on the crystal's structure and ground state.", "The crystal lies 22 meV per atom above another structure of this formula, one built by analogy with a form of Tl₂GeTe₃, in space group Pnma."]}, "run_times": {"this_property": ["Our DFT code, r²SCAN+rVV10 single point with density of states (12 atoms, 100 k-points, 567-point k-mesh for the density of states): 87 s on 16 vCPUs (Intel Xeon)."]}}